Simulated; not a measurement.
{"formula": "K2LiMnP2", "space_group": "Ibam", "property": "electric field gradients and quadrupole couplings", "method": {"name": "r²SCAN", "program": "dft", "known_error": "In our tests on 74 crystals, none a known magnet or with a U, 83 quadrupole couplings lay typically 10% from the measured ones, but small ones can be far off, and in four salts with nearly degenerate d orbitals Fe's Mössbauer splittings were mostly 1.6 to 3 times too large."}, "notes": ["The gradients are for atoms at rest. Vzz is the tensor's principal value of largest size. A coupling is the size of eQVzz/h, for the isotope's tabulated quadrupole moment Q (Stone, IAEA, INDC(NDS)-0833, 2021).", "The gradients are those of the magnetic state, whose order, uneven filling of the orbitals or slight distortion can give a site a gradient or an asymmetry that the structure's symmetry forbids. Where it makes a site's atoms differ, the largest is given. An NQR line leaves out the hyperfine field of that order, which would split it.", "The remaining notes are on the crystal's structure and ground state.", "r²SCAN can give a metal moments that are too large, or that the real one lacks, and can choose the wrong order."], "caution": "Some of these results are doubtful; see the notes after them.", "structure": {"cell": {"a": 6.237, "b": 14.422, "c": 6.19}, "sites": [["K", "8j", 0.2279, 0.1739, 0], ["Li", "4a", 0, 0, 0.25], ["Mn", "4b", 0.5, 0, 0.25], ["P", "8j", 0.2244, 0.4148, 0]], "relaxed_in": "r²SCAN", "starting_structure": "a calculated one, made by putting other elements into a structure from the Materials Project or the Crystallography Open Database and relaxing it with the learned potential PET-OMat"}, "values": {"sites": {"K": {"Vzz_1e21_V_per_m2": -0.6, "asymmetry": 0.19, "isotope": "39K", "quadrupole_coupling_size_MHz": 0.872, "highest_NQR_line_MHz": 0.438}, "Li": {"Vzz_1e21_V_per_m2": 0.14, "asymmetry": 0.22, "isotope": "7Li", "quadrupole_coupling_size_MHz": 0.131, "highest_NQR_line_MHz": 0.066}, "Mn": {"Vzz_1e21_V_per_m2": 2.2, "asymmetry": 0.91, "Vzz_axis": "along b", "isotope": "55Mn", "quadrupole_coupling_size_MHz": 17.6, "highest_NQR_line_MHz": 4.71}, "P": {"Vzz_1e21_V_per_m2": 1.8, "asymmetry": 0.82}}}, "ground_state": {"method": "r²SCAN", "program": "dft", "energy_above_hull_meV_per_atom": 24, "magnetic_order": "ferromagnetic", "kind_of_order_is_decided_in_this_method": false}, "notes_on_the_results": {"notes": ["By Löwdin's projections, Mn's d orbitals hold 5.46 electrons, and dxy + dx²−y² − (dxz + dyz)/2 − dz² is +0.01, with z along the axis of Vzz. These counts move charge from anions to cations, so they compare only between sites with like neighbours, and to about 0.03 electron. A positive imbalance makes Vzz more positive, but uneven p orbitals, which aren't counted, often outweigh it.", "At K, Li and P, a coarser mesh of k-points may change the gradient by up to a quarter, or by 0.04 × 10²¹ V/m² where it is small.", "Where the asymmetry is near 1, Vzz's sign and axis say little.", "The remaining notes are on the crystal's structure and ground state.", "The magnetic order is undecided, since the lowest states are too close to rank with confidence."]}, "run_times": {"this_property": ["r²SCAN single point with electric field gradients, 2 runs (12 atoms, spin-polarised): 25 s (320 k-points) and 49 s (768 k-points) on 16 vCPUs (Intel Xeon).", "r²SCAN single point (12 atoms, 384 k-points, spin-polarised): 53 s on 16 vCPUs (Intel Xeon).", "Together these used 34 vCPU-minutes."]}}